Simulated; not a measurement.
{"series": "Gases splitting across Ta–O in amorphous Ta₂O₅", "what_changes": "the gas", "about": "These values are gathered from the members' own records, and the series may have further members that aren't given here. A pair of members is compared in the methods that have both. The methods disagree on it if two put it in opposite orders, each by more than any stated margin, and it's otherwise too close to tell if one is within that margin. Signs are counted likewise. A percentage is null where the mean size is within the margin. Agreement between methods doesn't show that they're right.", "quantities": [{"quantity": "the lowest top over the free gas, in eV", "methods_and_checks": ["Plane-wave PAW DFT in VASP 6.6.1, at Γ, in periodic amorphous cells with no surface, which a learned potential quenched or annealed and DFT relaxed. The learned potential PET-MAD searched the bonds, and r²SCAN+rVV10 repeated a few. The other methods are single points at its structures. A molecule H–Y splits across a bond M–X, to give M–Y and X–H. It reacts, with no second one to help it, and energies have no zero-point term. A top is a path's highest saddle, and its barrier counts from the lowest minimum found before it, inside the film. A lowest value is among the few bonds that DFT repeated, and a typical one is a mean over about three near the potential's median. Energies over the free gas include the strain of making room in a cell of fixed volume, which a surface would spare, and which can outweigh the bonds' own energies in a dense film or for a large molecule. At a metal, Y usually ends among several cations, of which M is only one and needn't be the nearest, so a film's different bonds can give much the same products. In a silicate X may have no second Si, so that the reaction there cuts no bridge between two Si. These reactions missed our thin check against measurements: the lowest energies of reaction were about 1.1 eV (530%) too low, the measured ones lay between our lowest and typical ones, and one of three orders was wrong. In small molecules all four functionals put such tops about 0.2 eV (15%) under CCSD(T)'s, so their agreement doesn't bound the error. A typical value is also unsure by about 0.2 eV (11 to 27%), from the choice of bonds. In films with a metal, a harder search moved values by up to 0.4 eV (about half their size), and a large molecule's typical ones by far more."], "members": [{"member": "H₂", "note": "M and X stay bonded.", "r²SCAN+rVV10": 0.65, "r²SCAN": 0.79, "rev-vdW-DF2": 0.71, "PBE0-D3(BJ)": 0.65}, {"member": "NH₃", "note": "M and X stay bonded. With the gas taken from the path's start, the film relaxes to a form 0.22 eV over its first, so energies over the bare film may be too high by as much, and the barrier off by as much. The path's own end is only 0.01 eV under its top, so the way on to the products' lowest form may pass higher.", "r²SCAN+rVV10": -0.05, "r²SCAN": 0.27, "rev-vdW-DF2": 0.17, "PBE0-D3(BJ)": -0.02}, {"member": "H₂O", "note": "M and X stay bonded.", "r²SCAN+rVV10": -0.46, "r²SCAN": -0.17, "rev-vdW-DF2": -0.31, "PBE0-D3(BJ)": -0.23}, {"member": "CH₃OH", "note": "M and X stay bonded.", "r²SCAN+rVV10": 0.03, "r²SCAN": 0.54, "rev-vdW-DF2": 0.39, "PBE0-D3(BJ)": 0.16}, {"member": "HF", "note": "Of the 6 bonds studied, the molecule splits at another bond first at 2. By the potential, the molecule splits at another bond first at 10 of 24 random bonds, so it may have easier ways to react. M and X stay bonded.", "r²SCAN+rVV10": -0.42, "r²SCAN": -0.2, "rev-vdW-DF2": -0.24, "PBE0-D3(BJ)": -0.18}, {"member": "H₂S", "note": "Of the 6 bonds studied, the molecule gives products that would hardly last at 1 and splits at another bond first at 1. M and X stay bonded. The path's own end is only 0.14 eV under its top, so the way on to the products' lowest form may pass higher.", "r²SCAN+rVV10": 0.74, "r²SCAN": 1.21, "rev-vdW-DF2": 0.87, "PBE0-D3(BJ)": 0.69}, {"member": "HCl", "note": "Of the 6 bonds studied, the molecule splits at another bond first at 3 and falls apart with no barrier once it's put there at 1. The lowest start with no barrier lies about 2.5 eV over the free gas, in r²SCAN+rVV10. By the potential, the molecule splits at another bond first at 9 of 24 random bonds, so it may have easier ways to react. M and X stay bonded. The path's own end is only 0.03 eV under its top, so the way on to the products' lowest form may pass higher.", "r²SCAN+rVV10": 0.29, "r²SCAN": 0.66, "rev-vdW-DF2": 0.46, "PBE0-D3(BJ)": 0.4}, {"member": "HBr", "note": "Of the 6 bonds studied, the molecule splits at another bond first at 3 and falls apart with no barrier once it's put there at 1. The lowest start with no barrier lies about 2.7 eV over the free gas, in r²SCAN+rVV10. By the potential, the molecule splits at another bond first at 4 of 24 random bonds, so it may have easier ways to react. M and X stay bonded.", "r²SCAN+rVV10": 0.6, "r²SCAN": 1.04, "rev-vdW-DF2": 0.74, "PBE0-D3(BJ)": 0.62}], "agreement": {"margin": 0.1, "all methods": {"on_each_member's_sign": {"agree": 6, "disagree": 0, "too_close_to_tell": 2}, "on_each_pair's_order": {"agree": 22, "disagree": 0, "too_close_to_tell": 6}}, "r²SCAN against r²SCAN+rVV10": {"on_each_member's_sign": {"agree": 6, "disagree": 0, "too_close_to_tell": 2}, "on_each_pair's_order": {"agree": 24, "disagree": 0, "too_close_to_tell": 4}, "mean_difference": 0.345, "mean_absolute_difference_as_percent_of_the_mean_size": 85.2, "mean_absolute_difference_in_changes_between_members_as_percent_of_their_mean_size": 27.2}, "rev-vdW-DF2 against r²SCAN+rVV10": {"on_each_member's_sign": {"agree": 6, "disagree": 0, "too_close_to_tell": 2}, "on_each_pair's_order": {"agree": 23, "disagree": 0, "too_close_to_tell": 5}, "mean_difference": 0.176, "mean_absolute_difference_as_percent_of_the_mean_size": 43.5, "mean_absolute_difference_in_changes_between_members_as_percent_of_their_mean_size": 16.9}, "PBE0-D3(BJ) against r²SCAN+rVV10": {"on_each_member's_sign": {"agree": 6, "disagree": 0, "too_close_to_tell": 2}, "on_each_pair's_order": {"agree": 23, "disagree": 0, "too_close_to_tell": 5}, "mean_difference": 0.0888, "mean_absolute_difference_as_percent_of_the_mean_size": 25.0, "mean_absolute_difference_in_changes_between_members_as_percent_of_their_mean_size": 22.5}}}, {"quantity": "the barrier at the bond with the lowest top, in eV", "methods_and_checks": ["Plane-wave PAW DFT in VASP 6.6.1, at Γ, in periodic amorphous cells with no surface, which a learned potential quenched or annealed and DFT relaxed. The learned potential PET-MAD searched the bonds, and r²SCAN+rVV10 repeated a few. The other methods are single points at its structures. A molecule H–Y splits across a bond M–X, to give M–Y and X–H. It reacts, with no second one to help it, and energies have no zero-point term. A top is a path's highest saddle, and its barrier counts from the lowest minimum found before it, inside the film. A lowest value is among the few bonds that DFT repeated, and a typical one is a mean over about three near the potential's median. Energies over the free gas include the strain of making room in a cell of fixed volume, which a surface would spare, and which can outweigh the bonds' own energies in a dense film or for a large molecule. At a metal, Y usually ends among several cations, of which M is only one and needn't be the nearest, so a film's different bonds can give much the same products. In a silicate X may have no second Si, so that the reaction there cuts no bridge between two Si. These reactions missed our thin check against measurements: the lowest energies of reaction were about 1.1 eV (530%) too low, the measured ones lay between our lowest and typical ones, and one of three orders was wrong. In small molecules all four functionals put such tops about 0.2 eV (15%) under CCSD(T)'s, so their agreement doesn't bound the error. A typical value is also unsure by about 0.2 eV (11 to 27%), from the choice of bonds. In films with a metal, a harder search moved values by up to 0.4 eV (about half their size), and a large molecule's typical ones by far more."], "members": [{"member": "H₂", "note": "M and X stay bonded.", "r²SCAN+rVV10": 0.73, "r²SCAN": 0.74, "rev-vdW-DF2": 0.7, "PBE0-D3(BJ)": 0.76}, {"member": "NH₃", "note": "M and X stay bonded. With the gas taken from the path's start, the film relaxes to a form 0.22 eV over its first, so energies over the bare film may be too high by as much, and the barrier off by as much. The path's own end is only 0.01 eV under its top, so the way on to the products' lowest form may pass higher.", "r²SCAN+rVV10": 0.74, "r²SCAN": 0.75, "rev-vdW-DF2": 0.68, "PBE0-D3(BJ)": 0.82}, {"member": "H₂O", "note": "M and X stay bonded.", "r²SCAN+rVV10": 0.37, "r²SCAN": 0.37, "rev-vdW-DF2": 0.32, "PBE0-D3(BJ)": 0.43}, {"member": "CH₃OH", "note": "M and X stay bonded.", "r²SCAN+rVV10": 0.38, "r²SCAN": 0.38, "rev-vdW-DF2": 0.39, "PBE0-D3(BJ)": 0.36}, {"member": "HF", "note": "Of the 6 bonds studied, the molecule splits at another bond first at 2. By the potential, the molecule splits at another bond first at 10 of 24 random bonds, so it may have easier ways to react. M and X stay bonded.", "r²SCAN+rVV10": 0.02, "r²SCAN": 0.02, "rev-vdW-DF2": 0.04, "PBE0-D3(BJ)": 0.04}, {"member": "H₂S", "note": "Of the 6 bonds studied, the molecule gives products that would hardly last at 1 and splits at another bond first at 1. M and X stay bonded. The path's own end is only 0.14 eV under its top, so the way on to the products' lowest form may pass higher.", "r²SCAN+rVV10": 0.81, "r²SCAN": 0.81, "rev-vdW-DF2": 0.85, "PBE0-D3(BJ)": 0.78}, {"member": "HCl", "note": "Of the 6 bonds studied, the molecule splits at another bond first at 3 and falls apart with no barrier once it's put there at 1. By the potential, the molecule splits at another bond first at 9 of 24 random bonds, so it may have easier ways to react. M and X stay bonded. The path's own end is only 0.03 eV under its top, so the way on to the products' lowest form may pass higher.", "r²SCAN+rVV10": 0.24, "r²SCAN": 0.24, "rev-vdW-DF2": 0.27, "PBE0-D3(BJ)": 0.26}, {"member": "HBr", "note": "Of the 6 bonds studied, the molecule splits at another bond first at 3 and falls apart with no barrier once it's put there at 1. By the potential, the molecule splits at another bond first at 4 of 24 random bonds, so it may have easier ways to react. M and X stay bonded.", "r²SCAN+rVV10": 0.23, "r²SCAN": 0.23, "rev-vdW-DF2": 0.23, "PBE0-D3(BJ)": 0.25}], "agreement": {"margin": 0.1, "all methods": {"on_each_member's_sign": {"agree": 7, "disagree": 0, "too_close_to_tell": 1}, "on_each_pair's_order": {"agree": 20, "disagree": 0, "too_close_to_tell": 8}}, "r²SCAN against r²SCAN+rVV10": {"on_each_member's_sign": {"agree": 7, "disagree": 0, "too_close_to_tell": 1}, "on_each_pair's_order": {"agree": 23, "disagree": 0, "too_close_to_tell": 5}, "mean_difference": 0.0025, "mean_absolute_difference_as_percent_of_the_mean_size": 0.6, "mean_absolute_difference_in_changes_between_members_as_percent_of_their_mean_size": 1.3}, "rev-vdW-DF2 against r²SCAN+rVV10": {"on_each_member's_sign": {"agree": 7, "disagree": 0, "too_close_to_tell": 1}, "on_each_pair's_order": {"agree": 21, "disagree": 0, "too_close_to_tell": 7}, "mean_difference": -0.005, "mean_absolute_difference_as_percent_of_the_mean_size": 6.8, "mean_absolute_difference_in_changes_between_members_as_percent_of_their_mean_size": 13.2}, "PBE0-D3(BJ) against r²SCAN+rVV10": {"on_each_member's_sign": {"agree": 7, "disagree": 0, "too_close_to_tell": 1}, "on_each_pair's_order": {"agree": 22, "disagree": 0, "too_close_to_tell": 6}, "mean_difference": 0.0225, "mean_absolute_difference_as_percent_of_the_mean_size": 8.0, "mean_absolute_difference_in_changes_between_members_as_percent_of_their_mean_size": 12.6}}}, {"quantity": "the lowest energy of reaction, in eV", "methods_and_checks": ["Plane-wave PAW DFT in VASP 6.6.1, at Γ, in periodic amorphous cells with no surface, which a learned potential quenched or annealed and DFT relaxed. The learned potential PET-MAD searched the bonds, and r²SCAN+rVV10 repeated a few. The other methods are single points at its structures. A molecule H–Y splits across a bond M–X, to give M–Y and X–H. It reacts, with no second one to help it, and energies have no zero-point term. A top is a path's highest saddle, and its barrier counts from the lowest minimum found before it, inside the film. A lowest value is among the few bonds that DFT repeated, and a typical one is a mean over about three near the potential's median. Energies over the free gas include the strain of making room in a cell of fixed volume, which a surface would spare, and which can outweigh the bonds' own energies in a dense film or for a large molecule. At a metal, Y usually ends among several cations, of which M is only one and needn't be the nearest, so a film's different bonds can give much the same products. In a silicate X may have no second Si, so that the reaction there cuts no bridge between two Si. These reactions missed our thin check against measurements: the lowest energies of reaction were about 1.1 eV (530%) too low, the measured ones lay between our lowest and typical ones, and one of three orders was wrong. In small molecules all four functionals put such tops about 0.2 eV (15%) under CCSD(T)'s, so their agreement doesn't bound the error. A typical value is also unsure by about 0.2 eV (11 to 27%), from the choice of bonds. In films with a metal, a harder search moved values by up to 0.4 eV (about half their size), and a large molecule's typical ones by far more."], "members": [{"member": "H₂", "note": "H₂ might instead reduce the cations, with both H on O, which wasn't searched, and may end far lower. M and X stay bonded.", "r²SCAN+rVV10": 0.17, "r²SCAN": 0.29, "rev-vdW-DF2": 0.24, "PBE0-D3(BJ)": 0.1}, {"member": "NH₃", "note": "M and X stay bonded.", "r²SCAN+rVV10": -0.66, "r²SCAN": -0.34, "rev-vdW-DF2": -0.39, "PBE0-D3(BJ)": -0.68}, {"member": "H₂O", "note": "M and X stay bonded.", "r²SCAN+rVV10": -1.36, "r²SCAN": -1.09, "rev-vdW-DF2": -1.11, "PBE0-D3(BJ)": -1.18}, {"member": "CH₃OH", "note": "M and X stay bonded.", "r²SCAN+rVV10": -0.78, "r²SCAN": -0.26, "rev-vdW-DF2": -0.39, "PBE0-D3(BJ)": -0.65}, {"member": "HF", "note": "M and X stay bonded.", "r²SCAN+rVV10": -1.42, "r²SCAN": -1.2, "rev-vdW-DF2": -1.13, "PBE0-D3(BJ)": -1.14}, {"member": "H₂S", "note": "M and X stay bonded.", "r²SCAN+rVV10": -0.15, "r²SCAN": 0.32, "rev-vdW-DF2": 0.01, "PBE0-D3(BJ)": -0.19}, {"member": "HCl", "note": "M and X stay bonded.", "r²SCAN+rVV10": -1.11, "r²SCAN": -0.72, "rev-vdW-DF2": -0.81, "PBE0-D3(BJ)": -1.07}, {"member": "HBr", "note": "M and X stay bonded.", "r²SCAN+rVV10": -0.42, "r²SCAN": 0.02, "rev-vdW-DF2": -0.19, "PBE0-D3(BJ)": -0.47}], "agreement": {"margin": 0.1, "all methods": {"on_each_member's_sign": {"agree": 5, "disagree": 1, "too_close_to_tell": 2}, "on_each_pair's_order": {"agree": 24, "disagree": 0, "too_close_to_tell": 4}}, "r²SCAN against r²SCAN+rVV10": {"on_each_member's_sign": {"agree": 6, "disagree": 1, "too_close_to_tell": 1}, "on_each_pair's_order": {"agree": 25, "disagree": 0, "too_close_to_tell": 3}, "mean_difference": 0.344, "mean_absolute_difference_as_percent_of_the_mean_size": 45.3, "mean_absolute_difference_in_changes_between_members_as_percent_of_their_mean_size": 23.9}, "rev-vdW-DF2 against r²SCAN+rVV10": {"on_each_member's_sign": {"agree": 7, "disagree": 0, "too_close_to_tell": 1}, "on_each_pair's_order": {"agree": 26, "disagree": 0, "too_close_to_tell": 2}, "mean_difference": 0.245, "mean_absolute_difference_as_percent_of_the_mean_size": 32.3, "mean_absolute_difference_in_changes_between_members_as_percent_of_their_mean_size": 16.2}, "PBE0-D3(BJ) against r²SCAN+rVV10": {"on_each_member's_sign": {"agree": 7, "disagree": 0, "too_close_to_tell": 1}, "on_each_pair's_order": {"agree": 25, "disagree": 0, "too_close_to_tell": 3}, "mean_difference": 0.0563, "mean_absolute_difference_as_percent_of_the_mean_size": 13.3, "mean_absolute_difference_in_changes_between_members_as_percent_of_their_mean_size": 21.5}}}, {"quantity": "a typical top over the free gas, in eV", "methods_and_checks": ["Plane-wave PAW DFT in VASP 6.6.1, at Γ, in periodic amorphous cells with no surface, which a learned potential quenched or annealed and DFT relaxed. The learned potential PET-MAD searched the bonds, and r²SCAN+rVV10 repeated a few. The other methods are single points at its structures. A molecule H–Y splits across a bond M–X, to give M–Y and X–H. It reacts, with no second one to help it, and energies have no zero-point term. A top is a path's highest saddle, and its barrier counts from the lowest minimum found before it, inside the film. A lowest value is among the few bonds that DFT repeated, and a typical one is a mean over about three near the potential's median. Energies over the free gas include the strain of making room in a cell of fixed volume, which a surface would spare, and which can outweigh the bonds' own energies in a dense film or for a large molecule. At a metal, Y usually ends among several cations, of which M is only one and needn't be the nearest, so a film's different bonds can give much the same products. In a silicate X may have no second Si, so that the reaction there cuts no bridge between two Si. These reactions missed our thin check against measurements: the lowest energies of reaction were about 1.1 eV (530%) too low, the measured ones lay between our lowest and typical ones, and one of three orders was wrong. In small molecules all four functionals put such tops about 0.2 eV (15%) under CCSD(T)'s, so their agreement doesn't bound the error. A typical value is also unsure by about 0.2 eV (11 to 27%), from the choice of bonds. In films with a metal, a harder search moved values by up to 0.4 eV (about half their size), and a large molecule's typical ones by far more."], "members": [{"member": "H₂", "note": "It's over 3 bonds. M and X stay bonded at 3 of them. A doubt at one of them: The path's stretches weren't all joined by saddles' own descents, so it may have a further hump. A doubt at one of them: The path's own end is only 0.12 eV under its top, so the way on to the products' lowest form may pass higher. A doubt at one of them: The path's own end is only 0.13 eV under its top, so the way on to the products' lowest form may pass higher.", "r²SCAN+rVV10": 1.93, "r²SCAN": 2.06, "rev-vdW-DF2": 1.98, "PBE0-D3(BJ)": 1.84}, {"member": "NH₃", "note": "It's over 3 bonds. M and X stay bonded at 3 of them. A doubt at one of them: The path's stretches weren't all joined by saddles' own descents, so it may have a further hump. A doubt at one of them: The path's own end is only 0.06 eV under its top, so the way on to the products' lowest form may pass higher.", "r²SCAN+rVV10": 1.67, "r²SCAN": 1.99, "rev-vdW-DF2": 1.83, "PBE0-D3(BJ)": 1.64}, {"member": "H₂O", "note": "It's over 3 bonds. M and X stay bonded at 3 of them. A doubt at one of them: The path's own end is only 0.06 eV under its top, so the way on to the products' lowest form may pass higher.", "r²SCAN+rVV10": 0.99, "r²SCAN": 1.28, "rev-vdW-DF2": 1.16, "PBE0-D3(BJ)": 1.16}, {"member": "CH₃OH", "note": "It's over 3 bonds. M and X stay bonded at 3 of them. A doubt at one of them: With the gas taken from the path's start, the film relaxes to a form 1.09 eV over its first, so energies over the bare film may be too high by as much, and the barrier off by as much. A doubt at one of them: With the gas taken from the path's start, the film relaxes to a form 0.41 eV over its first, so energies over the bare film may be too high by as much, and the barrier off by as much. The path's own end is only 0.19 eV under its top, so the way on to the products' lowest form may pass higher. ", "r²SCAN+rVV10": 1.92, "r²SCAN": 2.5, "rev-vdW-DF2": 2.1, "PBE0-D3(BJ)": 2.15}, {"member": "HF", "note": "It's over 2 bonds. The potential found a path of this reaction's own at only 9 of 24 random bonds. Of the 3 typical bonds studied, the molecule splits at another bond first at 1. M and X stay bonded at 2 of them. A doubt at one of them: The path's own end is only 0.08 eV under its top, so the way on to the products' lowest form may pass higher. A doubt at one of them: The path's own end is only 0.13 eV under its top, so the way on to the products' lowest form may pass higher.", "r²SCAN+rVV10": 1.3, "r²SCAN": 1.52, "rev-vdW-DF2": 1.46, "PBE0-D3(BJ)": 1.56}, {"member": "H₂S", "note": "It's over 2 bonds. The potential found a path of this reaction's own at only 15 of 24 random bonds. Of the 3 typical bonds studied, the molecule splits at another bond first at 1. M and X stay bonded at 2 of them.", "r²SCAN+rVV10": 2.35, "r²SCAN": 2.8, "rev-vdW-DF2": 2.41, "PBE0-D3(BJ)": 2.32}, {"member": "HCl", "note": "Of the 3 typical bonds studied, the molecule splits at another bond first at 2 and falls apart with no barrier once it's put there at 1."}, {"member": "HBr", "note": "Of the 3 typical bonds studied, the molecule splits at another bond first at 2 and falls apart with no barrier once it's put there at 1."}], "agreement": {"margin": 0.1, "all methods": {"on_each_member's_sign": {"agree": 6, "disagree": 0}, "on_each_pair's_order": {"agree": 12, "disagree": 0, "too_close_to_tell": 3}}, "r²SCAN against r²SCAN+rVV10": {"on_each_member's_sign": {"agree": 6, "disagree": 0}, "on_each_pair's_order": {"agree": 13, "disagree": 0, "too_close_to_tell": 2}, "mean_difference": 0.332, "mean_absolute_difference_as_percent_of_the_mean_size": 19.6, "mean_absolute_difference_in_changes_between_members_as_percent_of_their_mean_size": 33.2}, "rev-vdW-DF2 against r²SCAN+rVV10": {"on_each_member's_sign": {"agree": 6, "disagree": 0}, "on_each_pair's_order": {"agree": 14, "disagree": 0, "too_close_to_tell": 1}, "mean_difference": 0.13, "mean_absolute_difference_as_percent_of_the_mean_size": 7.7, "mean_absolute_difference_in_changes_between_members_as_percent_of_their_mean_size": 11.0}, "PBE0-D3(BJ) against r²SCAN+rVV10": {"on_each_member's_sign": {"agree": 6, "disagree": 0}, "on_each_pair's_order": {"agree": 13, "disagree": 0, "too_close_to_tell": 2}, "mean_difference": 0.085, "mean_absolute_difference_as_percent_of_the_mean_size": 8.0, "mean_absolute_difference_in_changes_between_members_as_percent_of_their_mean_size": 30.5}}}, {"quantity": "a typical energy of reaction, in eV", "methods_and_checks": ["Plane-wave PAW DFT in VASP 6.6.1, at Γ, in periodic amorphous cells with no surface, which a learned potential quenched or annealed and DFT relaxed. The learned potential PET-MAD searched the bonds, and r²SCAN+rVV10 repeated a few. The other methods are single points at its structures. A molecule H–Y splits across a bond M–X, to give M–Y and X–H. It reacts, with no second one to help it, and energies have no zero-point term. A top is a path's highest saddle, and its barrier counts from the lowest minimum found before it, inside the film. A lowest value is among the few bonds that DFT repeated, and a typical one is a mean over about three near the potential's median. Energies over the free gas include the strain of making room in a cell of fixed volume, which a surface would spare, and which can outweigh the bonds' own energies in a dense film or for a large molecule. At a metal, Y usually ends among several cations, of which M is only one and needn't be the nearest, so a film's different bonds can give much the same products. In a silicate X may have no second Si, so that the reaction there cuts no bridge between two Si. These reactions missed our thin check against measurements: the lowest energies of reaction were about 1.1 eV (530%) too low, the measured ones lay between our lowest and typical ones, and one of three orders was wrong. In small molecules all four functionals put such tops about 0.2 eV (15%) under CCSD(T)'s, so their agreement doesn't bound the error. A typical value is also unsure by about 0.2 eV (11 to 27%), from the choice of bonds. In films with a metal, a harder search moved values by up to 0.4 eV (about half their size), and a large molecule's typical ones by far more."], "members": [{"member": "H₂", "note": "It's over 3 bonds. M and X stay bonded at 3 of them.", "r²SCAN+rVV10": 1.31, "r²SCAN": 1.44, "rev-vdW-DF2": 1.31, "PBE0-D3(BJ)": 1.24}, {"member": "NH₃", "note": "It's over 3 bonds. M and X stay bonded at 3 of them.", "r²SCAN+rVV10": 1.1, "r²SCAN": 1.43, "rev-vdW-DF2": 1.27, "PBE0-D3(BJ)": 1.1}, {"member": "H₂O", "note": "It's over 3 bonds. M and X stay bonded at 3 of them.", "r²SCAN+rVV10": 0.07, "r²SCAN": 0.35, "rev-vdW-DF2": 0.27, "PBE0-D3(BJ)": 0.21}, {"member": "CH₃OH", "note": "It's over 3 bonds. M and X stay bonded at 3 of them. A doubt at one of them: With the gas taken from the path's start, the film relaxes to a form 1.09 eV over its first, so energies over the bare film may be too high by as much, and the barrier off by as much. A doubt at one of them: With the gas taken from the path's start, the film relaxes to a form 0.41 eV over its first, so energies over the bare film may be too high by as much, and the barrier off by as much.", "r²SCAN+rVV10": 1.09, "r²SCAN": 1.67, "rev-vdW-DF2": 1.33, "PBE0-D3(BJ)": 1.27}, {"member": "HF", "note": "It's over 3 bonds. The potential found a path of this reaction's own at only 9 of 24 random bonds. M and X stay bonded at 3 of them.", "r²SCAN+rVV10": 0.23, "r²SCAN": 0.46, "rev-vdW-DF2": 0.41, "PBE0-D3(BJ)": 0.55}, {"member": "H₂S", "note": "It's over 3 bonds. The potential found a path of this reaction's own at only 15 of 24 random bonds. M and X stay bonded at 3 of them.", "r²SCAN+rVV10": 1.27, "r²SCAN": 1.73, "rev-vdW-DF2": 1.39, "PBE0-D3(BJ)": 1.2}, {"member": "HCl", "note": "It's over 3 bonds. The potential found a path of this reaction's own at only 9 of 24 random bonds. M and X stay bonded at 3 of them.", "r²SCAN+rVV10": 1.07, "r²SCAN": 1.45, "rev-vdW-DF2": 1.27, "PBE0-D3(BJ)": 1.05}, {"member": "HBr", "note": "It's over 3 bonds. The potential found a path of this reaction's own at only 9 of 24 random bonds. M and X stay bonded at 3 of them. A doubt at one of them: With the gas taken from the path's start, the film relaxes to a form 1.04 eV over its first, so energies over the bare film may be too high by as much.", "r²SCAN+rVV10": 1.67, "r²SCAN": 2.14, "rev-vdW-DF2": 1.73, "PBE0-D3(BJ)": 1.68}], "agreement": {"margin": 0.1, "all methods": {"on_each_member's_sign": {"agree": 7, "disagree": 0, "too_close_to_tell": 1}, "on_each_pair's_order": {"agree": 19, "disagree": 1, "too_close_to_tell": 8}}, "r²SCAN against r²SCAN+rVV10": {"on_each_member's_sign": {"agree": 7, "disagree": 0, "too_close_to_tell": 1}, "on_each_pair's_order": {"agree": 20, "disagree": 1, "too_close_to_tell": 7}, "mean_difference": 0.357, "mean_absolute_difference_as_percent_of_the_mean_size": 36.6, "mean_absolute_difference_in_changes_between_members_as_percent_of_their_mean_size": 28.7}, "rev-vdW-DF2 against r²SCAN+rVV10": {"on_each_member's_sign": {"agree": 7, "disagree": 0, "too_close_to_tell": 1}, "on_each_pair's_order": {"agree": 20, "disagree": 0, "too_close_to_tell": 8}, "mean_difference": 0.146, "mean_absolute_difference_as_percent_of_the_mean_size": 15.0, "mean_absolute_difference_in_changes_between_members_as_percent_of_their_mean_size": 15.3}, "PBE0-D3(BJ) against r²SCAN+rVV10": {"on_each_member's_sign": {"agree": 7, "disagree": 0, "too_close_to_tell": 1}, "on_each_pair's_order": {"agree": 21, "disagree": 0, "too_close_to_tell": 7}, "mean_difference": 0.0612, "mean_absolute_difference_as_percent_of_the_mean_size": 10.4, "mean_absolute_difference_in_changes_between_members_as_percent_of_their_mean_size": 26.0}}}]}